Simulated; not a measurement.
{"formula": "SrAuSi3", "space_group": "I4mm", "property": "relaxed structure and ground state", "method": {"name": "rev-vdW-DF2", "program": "VASP 6.6.1", "in_general": "The crystal is relaxed with density functional theory in VASP, a plane-wave PAW code, using rev-vdW-DF2, a nonlocal van der Waals functional, with spin. DFT starts from a learned potential's guess (PET-MAD or PET-OMat) where that lies near the starting structure, and from the starting structure too where the guess goes far. A few collinear magnetic orders are tried wherever a moment survives, and the relaxation keeps the starting symmetry unless such an order lowers it. All this is at 0 K, for perfectly ordered crystals, without zero-point energy, spin–orbit coupling or a Hubbard U. VASP gives the energies, forces and stresses, and our own optimiser moves the atoms and the cell, with the stress corrected for the finite cutoff."}, "values": {"volume_Å3_per_atom": 19.49, "density_g_per_cm3": 6.29, "formation_energy_eV_per_atom": -0.391, "band_gap_eV": 0.0, "magnetic_order": "none"}, "structure": {"cell": {"a": 4.447, "c": 9.851}, "sites": [["Sr", "2a", 0, 0, 0], ["Au", "2a", 0, 0, 0.3666], ["Si", "2a", 0, 0, 0.6215], ["Si", "4b", 0, 0.5, 0.2433]], "relaxed_in": "rev-vdW-DF2", "starting_structure": "a calculated one from the Materials Project", "before_relaxation": {"space_group": "I4mm", "cell": {"a": 4.428, "c": 9.91}, "sites": [["Sr", "2a", 0, 0, 0], ["Au", "2a", 0, 0, 0.3658], ["Si", "2a", 0, 0, 0.6205], ["Si", "4b", 0, 0.5, 0.2432]]}}, "notes_on_the_results": {"notes": ["Relaxed SrAuSi₃: space group I4mm, 5 atoms in the primitive cell, 19.49 Å³ per atom, 6.29 g/cm³", "Neighbours: Sr has 12 Si (4 at 3.27, 4 at 3.36 and 4 at 3.37 Å) and 4 Au at 3.41 Å [1 more Si at 3.73 Å]. Au has 5 Si (1 at 2.51 and 4 at 2.53 Å) and 4 Sr at 3.41 Å. Si1 has 1 Au at 2.51 Å, 4 Si at 2.53 Å and 4 Sr at 3.36 Å [1 more Sr at 3.73 Å]. Si2 has 2 Si at 2.53 Å, 2 Au at 2.53 Å and 4 Sr (2 at 3.27 and 2 at 3.37 Å) [4 more Si at 3.14 Å].", "Formation energy: −0.391 eV per atom, from fcc Sr (space group Fm-3m), fcc Au (space group Fm-3m) and Si (space group Fd-3m).", "Magnetism: no moments survive from a start with parallel spins.", "Band gap (rev-vdW-DF2): none, so it is a metal. The density of states at the Fermi level, averaged over about 0.1 eV, is 0.25 per eV per atom."]}, "run_times": {"this_calculation": ["VASP, rev-vdW-DF2 single point, 2 runs (5 atoms): 24 s (75 k-points, spin-polarised, light settings) and 57 s (512 k-points) on 16 vCPUs (Intel Xeon).", "The learned potential PET-OMat, finite-difference Hessian to precondition DFT's relaxation, 2 runs (5 atoms): 11 to 12 s each on 4 vCPUs (AMD EPYC).", "VASP, rev-vdW-DF2 relaxation, 2 runs (5 atoms): 65 s (200 k-points, 3 steps) and 1.7 min (512 k-points, 4 steps) on 16 vCPUs (Intel Xeon).", "VASP, rev-vdW-DF2 single point with band energies (5 atoms, 512 k-points, bands at 114 k-points): 51 s on 16 vCPUs (AMD EPYC).", "Together these used 82 vCPU-minutes."]}}